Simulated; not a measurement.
{"formula": "CsRbSiTe2S", "space_group": "C2/m", "property": "orbital make-up of the electronic states", "method": {"name": "r²SCAN+rVV10, with Löwdin's projections of the states", "program": "our DFT code", "known_error": "In our tests on 61 crystals, our DFT code and VASP agreed within 0.05 eV on a centre and 1 point on a share nine times in ten, but another choice of orbitals often changes a share by 10 to 60% of itself, and typically moves a centre by 0.1 eV, or by 0.3 for an early metal's d and 0.7 for a metal's p."}, "notes": ["Our DFT code projects the states on free atoms' orbitals, made orthogonal by Löwdin's method, and our own script averages over energy, so counts and shares are approximate.", "A shell's centre is the mean energy of the middle 80% of its filled states, over all its element's atoms, and its marks are the means around their 10% and 90% points. Its count includes its share of the bonds, so a formally empty shell has one too.", "Energies are from the valence-band top, and states are counted down to −17 eV. A shell may have gaps between its marks, so its centre is a mean and needn't be a level. Weight in a distant band can pull a mark far out, and the centre too.", "The shares of the highest filled and the lowest empty state are means over any states that are degenerate with them. Those within 0.3 eV can differ, since a flatter band nearby can outweigh that state.", "The empty d shell of Cs isn't projected on, so the other atoms' shares take in part of that weight.", "These states are calculated without spin–orbit coupling, which would split Cs 5p, Rb 4p and Te 5p.", "The remaining notes are on the crystal's structure and ground state.", "The gap in r²SCAN+rVV10 is typically 20 to 30% too narrow, by our tests.", "With spin–orbit coupling a gap in r²SCAN+rVV10 is usually too narrow, so it needn't be nearer the real one than the gap without."], "caution": "Some of these results are doubtful; see the notes after them.", "structure": {"cell": {"a": 14.747, "b": 7.481, "c": 10.473, "beta": 125.71}, "sites": [["Cs", "4i", 0.0811, 0, 0.3401], ["Rb", "4i", 0.2916, 0, 0.1807], ["Si", "4i", 0.3977, 0, 0.835], ["Te", "4i", 0.2102, 0, 0.7771], ["Te", "4i", 0.4042, 0, 0.6058], ["S", "4g", 0, 0.2831, 0]], "relaxed_in": "r²SCAN+rVV10", "starting_structure": "a calculated one from the Open Quantum Materials Database"}, "values": {"filled_shells": {"Cs 5p": {"electrons_per_atom": 6.0, "centre_eV": -8.13, "lower_mark_eV": -8.2, "upper_mark_eV": -7.9}, "Rb 4p": {"electrons_per_atom": 6.0, "centre_eV": -10.92, "lower_mark_eV": -11.1, "upper_mark_eV": -10.6}, "Si 3p": {"electrons_per_atom": 2.3, "centre_eV": null, "lower_mark_eV": null, "upper_mark_eV": -2.2}, "Te 5s": {"electrons_per_atom": 1.8, "centre_eV": -9.84, "lower_mark_eV": -11.1, "upper_mark_eV": -5.9}, "Te 5p": {"electrons_per_atom": 4.8, "centre_eV": -1.03, "lower_mark_eV": -3.6, "upper_mark_eV": -0.2}, "S 3p": {"electrons_per_atom": 4.7, "centre_eV": -3.26, "lower_mark_eV": -6.6, "upper_mark_eV": -0.9}}, "shares_within_0.3_eV_of_the_valence_band_top_percent": {"Te 5p": 90, "S 3p": 6, "the rest": 4}, "shares_within_0.3_eV_of_the_conduction_band_bottom_percent": {"S 3p": 20, "Te 5p": 18, "Si 3p": 7, "Te 5s": 1, "the rest": 54}, "shares_of_the_highest_filled_state_percent": {"Te 5p": 90, "S 3p": 7, "the rest": 2}, "shares_of_the_lowest_empty_state_percent": {"S 3p": 19, "Te 5p": 10, "Si 3p": 9, "the rest": 62}}, "ground_state": {"method": "r²SCAN+rVV10", "program": "our DFT code", "energy_above_hull_meV_per_atom": 11, "magnetic_order": "none"}, "notes_on_the_results": {"notes": ["Part of Si 3p lies far down, among the s bands, which pull its lower mark down to −12.5 eV, and can pull its centre too, which comes out at −5.50 eV, so neither is given as a value.", "The highest energy at which Cs 5p holds most of the states is −7.89 eV, and the next band begins 0.80 eV above that. The highest energy at which Rb 4p holds most of the states is −10.64 eV, and the next band begins 0.10 eV above that.", "The rest of the states lies in shells that aren't named, such as most elements' outer s, or in no orbital, as between the atoms. At the conduction-band bottom it is so large that the named shells are a poor description. Most metals' empty p shells aren't projected on, so their neighbours' counts and shares take in part of that weight."]}, "run_times": {"this_property": ["Our DFT code, r²SCAN+rVV10 single point with density of states (12 atoms, 4×4×4 k-mesh, 9×9×9 k-mesh for the density of states): 93 s on 16 vCPUs (Intel Xeon)."]}}